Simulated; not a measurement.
{"formula": "C7H15BrN2O", "space_group": "P2_1", "property": "band gap", "method": {"name": "HSE06, without phonons or spin–orbit coupling, but for the values that name the coupling", "program": "dft", "known_error": "In our tests on crystals of molecules or rare-gas atoms, HSE06's gap was 2 to 4.6 eV narrower than our G₀W₀'s and 3.8 narrower than one measured band gap, though 0.3 above one edge of absorption."}, "notes": ["The change that spin–orbit coupling makes to the gap is from HSE06 made self-consistent with it.", "Coordinates of k are in the reciprocal axes of the conventional cell."], "values": {"band_gap_eV": 6.19, "gap_type": "indirect", "valence_top_at": "zone-boundary point k = (0, 0, 0.5)", "conduction_bottom_at": "Γ", "least_direct_gap_eV": 6.23, "least_direct_gap_at": "Γ", "band_gap_with_spin_orbit_eV": 6.06, "least_direct_gap_with_spin_orbit_eV": 6.1}, "structure": {"cell": {"a": 7.44, "b": 9.004, "c": 7.815, "beta": 106.33}, "sites": [["C", "2a", 0.0652, -0.0064, 0.2534], ["C", "2a", 0.083, 0.844, 0.1914], ["C", "2a", 0.0932, 0, 0.4573], ["C", "2a", 0.2583, 0.9382, 0.8583], ["C", "2a", 0.2917, 0.9531, 0.5514], ["C", "2a", 0.3723, 0.1679, 0.7575], ["C", "2a", 0.4332, 0.4479, 0.1946], ["H", "2a", 0.0756, 0.5344, 0.8135], ["H", "2a", 0.0671, 0.1161, 0.4856], ["H", "2a", 0.1587, 0.4462, 0.5431], ["H", "2a", 0.1181, 0.985, 0.8184], ["H", "2a", 0.1666, 0.0656, 0.2159], ["H", "2a", 0.2529, 0.8183, 0.8399], ["H", "2a", 0.2301, 0.2107, 0.7211], ["H", "2a", 0.3011, 0.8319, 0.5533], ["H", "2a", 0.3315, 0.9669, 0.9956], ["H", "2a", 0.3538, 0.4993, 0.2765], ["H", "2a", 0.3879, 0.9979, 0.4816], ["H", "2a", 0.377, 0.4813, 0.0558], ["H", "2a", 0.4352, 0.3275, 0.2081], ["H", "2a", 0.4495, 0.2125, 0.6695], ["H", "2a", 0.4437, 0.1961, 0.8953], ["O", "2a", 0.0331, 0.4043, 0.4915], ["N", "2a", 0.0949, 0.724, 0.1431], ["N", "2a", 0.3685, 0.0023, 0.7425], ["Br", "2a", 0.408, 0.5623, 0.7151]], "relaxed_in": "r²SCAN+rVV10", "starting_structure": "a measured one from the Crystallography Open Database"}, "ground_state": {"method": "r²SCAN+rVV10", "program": "dft", "energy_above_hull_meV_per_atom": 178, "band_gap_eV": 5.28, "magnetic_order": "none"}, "run_times": {"this_property": ["HSE06 single point with band energies (52 atoms, 12 k-points, bands at 7 k-points): 38 s on 16 vCPUs (AMD EPYC).", "r²SCAN+SOC single point with band energies (52 atoms, 16 k-points, with a search for the band edges over many further k-points): 33 s on 16 vCPUs (AMD EPYC).", "HSE06+SOC single point with band energies (52 atoms, 12 k-points, bands at 2 k-points): 65 s on 32 vCPUs (AMD EPYC).", "r²SCAN single point, 2 runs (52 atoms): 10 s (3×3×3 k-mesh) and 21 s (80 k-points) on 16 vCPUs (AMD EPYC).", "r²SCAN single point with band energies, 2 runs (52 atoms, 3×3×3 k-mesh): 16 s (bands at 31 k-points) and 30 s (bands at 70 k-points) on 16 vCPUs (AMD EPYC).", "Together these used 74 vCPU-minutes."]}}